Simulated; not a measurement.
{"formula": "KMnSbSe3", "space_group": "P2_1/m", "property": "magnetic ground state among collinear orders", "method": {"name": "r²SCAN+rVV10", "program": "dft", "known_error": "On insulators without a U in our tests, it told rightly whether a magnet has a net moment or is an antiferromagnet in 124 of 135, missed measured ordered moments by 0.4 μB on average, and gave an order to 9 of 22 that really have none. Its competing phases and elements may have used any of our builds. Put on one zero, their energies agreed within 0.13 meV per atom in nine of ten, but about one magnetic run in fifty ended in another state."}, "notes": ["The moments are spins alone, and a site's is that within a sphere whose radius is about 0.4 of its atom's shortest bond.", "The values with spin–orbit coupling rest on a further run, with no atom moved and the spins started along c. All the others leave it out.", "Without a U, the gap in r²SCAN+rVV10 of a compound with moments on an open d shell can be several times too narrow."], "caution": "Some of these results are doubtful; see the notes after them.", "structure": {"cell": {"a": 9.173, "b": 4.139, "c": 9.617, "beta": 103.37}, "sites": [["K", "2e", 0.1795, 0.25, 0.2221], ["Mn", "2e", 0.0845, 0.25, 0.5977], ["Sb", "2e", 0.6585, 0.25, 0.1334], ["Se", "2e", 0.1283, 0.25, 0.8675], ["Se", "2e", 0.5688, 0.25, 0.8554], ["Se", "2e", 0.8076, 0.25, 0.4939]], "relaxed_in": "r²SCAN+rVV10", "starting_structure": "a calculated one from the Alexandria database"}, "values": {"magnetic_order": "antiferromagnetic", "kind_of_order_is_decided_in_this_method": true, "net_moment_μB_per_formula_unit": 0.0, "site_moments_μB": {"Mn": [4.13, -4.13]}, "with_spin_orbit": {"sizes_of_spin_moments_μB": {"Mn": 4.13}}, "without_it_on_the_same_k_points": {"sizes_of_spin_moments_μB": {"Mn": 4.13}}, "list_of_orders": [{"order": "the ground state's order (spins opposed in all of the Mn–Mn pairs at 3.16 Å, none at 8.41 Å and all at 8.42 Å)", "energy_meV_per_magnetic_atom": -173}, {"order": "spins opposed in all of the Mn–Mn pairs at 3.16 Å, all at 8.41 Å and none at 8.42 Å", "energy_meV_per_magnetic_atom": -173}, {"order": "spins opposed in all of the Mn–Mn pairs at 3.16 Å, all at 8.41 Å and all at 8.42 Å", "energy_meV_per_magnetic_atom": -173}, {"order": "spins opposed in all of the Mn–Mn pairs at 3.16 Å, none at 8.41 Å and none at 8.42 Å", "energy_meV_per_magnetic_atom": -173}, {"order": "parallel spins", "energy_meV_per_magnetic_atom": 0}]}, "ground_state": {"method": "r²SCAN+rVV10", "program": "dft", "energy_above_hull_meV_per_atom": 16}, "notes_on_the_results": {"notes": ["By their coarse meshes of k-points, the list's energies can be several meV off.", "Spins are opposed in all of the Mn–Mn pairs at 2.98 Å and in none at 4.14 Å. The spins form (102) layers 1.7 to 2.1 Å apart, two up and two down.", "This is the lowest state found from nine collinear starts. The list's distances and energies, per Mn, are from rougher runs with fewer k-points, on the structure relaxed from parallel spins. With the two compared states relaxed and with the full k-points, this state lies 209 meV per Mn below parallel spins. The list leaves out further states, from −137 up."]}}